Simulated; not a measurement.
{"material": "amorphous Ta₀.₉Sm₀.₁O₂.₄ on GaN", "family": "amorphous insulators on GaN and silicon carbide", "design": {"channel": "GaN", "host": "Ta", "guest": "Sm", "share": 0.1, "nitrogen": 0}, "what": "one periodic stack of amorphous Ta₀.₉Sm₀.₁O₂.₄ and GaN(0001), with two interfaces", "formula": "Ga120Sm3Ta27H18N120O81", "method": "Quenched from the melt with the learned potential PET-MAD, and partly relaxed in r²SCAN (our DFT code) with the channel's inner planes held. The barriers use this stack's line-up, HSE06 edges for the channel, and dielectric-dependent PBE0 edges for the vibrating glass. The channel is two mirrored halves, whose backs are capped with hydrogen and face each other across a gap.", "check_against_measurements": {"summary": "Barriers for holes were compared with 18 photoemission values from three groups, mostly of simple oxides on GaN. A change of insulator within one group's values was 0.63 eV off, against 1.03 eV for predicting no change, but among the metal oxides alone it was hardly better than predicting no change. Barriers for electrons failed the same check (1.6 eV off, no better than no change), and oxynitrides, the interface's own dipole and the other properties are unchecked.", "properties": {"barrier for holes": {"bar": "missed, with an error in a change of 0.63 eV, where 0.5 was allowed and predicting no change gives 1.03", "least_change_taken_as_resolved": "0.65 eV"}}, "failed": {"barrier for electrons": "an error in a change of 1.63 eV, against a bar of 0.50 and 1.60 for predicting no change"}}, "known_limit": "Against 12 measured cases on GaN and SiC, ten of this method's conduction edges were within about 0.8 eV, as often high as low. MgO's was about 3 eV too low, and that of an oxide of Al and Ti 1.5 eV too high. So a change in the barrier for electrons between insulators was no better than predicting none. Where our DFT code holds a lanthanide's 4f shell in the core, it uses pslibrary's PAW files with an added f projector. That projector was set by agreement with VASP, so a repeat in VASP isn't wholly independent.", "caveats": ["The learned potential treated Sm as Y. DFT has Sm with its 4f shell in the core, so the edges leave out any 4f levels.", "By our own rule, a cell is partly crystallised if its cations' strongest Bragg peak is over half a perfect crystal's. Glassy ones have 0.15 to 0.4 of it, and some lie between.", "The hybrid's gaps of these glasses can miss those of real films by about 2 eV either way. Silica's is 9.9 eV against a measured 8.9 (Afanas'ev and Stesmans, 2000), and MgO's barriers on GaN are 2.3 eV for holes and 0.1 for electrons, against a measured 1.2 and 2.8 (Supardan and colleagues, 2019)."], "against_photoemission": "This very pair wasn't compared. In the check's Ta₂O₅ on GaN, the insulator's conduction edge over the channel's valence edge is 0.78 eV above one group's measured value, and the barrier for holes is 0.44 eV above one group's measured value. This design may miss by another amount.", "quench_ps": 13.8, "partly_crystallised": false, "strongest_bragg_peak_of_the_cations": 0.234, "barriers_ev": {"electrons": 0.988, "holes": 1.529}, "r2scan_gap_at_one_k_point_ev": 2.403, "largest_force_left_ev_angstrom": 0.138, "structure_from_learned_potential": {"lattice_angstrom": [[9.567, 5.524, 0.0], [-9.567, 5.524, 0.0], [0.0, 0.0, 46.414]], "sites_fractional": [["Ga", 0.9992, 0.5037, 0.6042], ["Ga", 0.1641, 0.8376, 0.6052], ["Ga", 0.9982, 0.0032, 0.6054], ["Ga", 0.1691, 0.3401, 0.6044], ["Ga", 0.336, 0.6701, 0.6039], ["Ga", 0.3337, 0.1702, 0.604], ["Ga", 0.4983, 0.5014, 0.6047], ["Ga", 0.6688, 0.8418, 0.6038], ["Ga", 0.5006, 0.0028, 0.6011], ["Ga", 0.6684, 0.3325, 0.6077], ["Ga", 0.8329, 0.6672, 0.6043], ["Ga", 0.8398, 0.1739, 0.6039], ["N", 0.1675, 0.6718, 0.5919], ["N", 0.3307, 0.0019, 0.5901], ["N", 0.1662, 0.1702, 0.5914], ["N", 0.335, 0.5037, 0.5895], ["N", 0.5005, 0.8358, 0.5898], ["N", 0.5041, 0.3353, 0.592], ["N", 0.6663, 0.6706, 0.5919], ["N", 0.8363, 0.006, 0.5897], ["N", 0.6718, 0.1722, 0.5906], ["N", 0.83, 0.4983, 0.5907], ["N", 0.9972, 0.836, 0.5909], ["N", 0.0035, 0.3404, 0.5899], ["Ga", 0.1667, 0.6674, 0.5491], ["Ga", 0.3321, 1.0, 0.5483], ["Ga", 0.1661, 0.1671, 0.549], ["Ga", 0.3334, 0.5001, 0.5483], ["Ga", 0.5002, 0.8332, 0.5481], ["Ga", 0.5014, 0.3336, 0.5493], ["Ga", 0.6666, 0.6671, 0.5492], ["Ga", 0.8342, 0.0011, 0.5484], ["Ga", 0.6686, 0.1688, 0.5486], ["Ga", 0.8323, 0.4988, 0.5489], ["Ga", 0.9995, 0.8339, 0.5489], ["Ga", 0.0006, 0.3342, 0.5484], ["N", 0.0, 0.5, 0.5348], ["N", 0.1667, 0.8333, 0.5348], ["N", 0.0, 0.0, 0.5348], ["N", 0.1667, 0.3333, 0.5348], ["N", 0.3333, 0.6667, 0.5348], ["N", 0.3333, 0.1667, 0.5348], ["N", 0.5, 0.5, 0.5348], ["N", 0.6667, 0.8333, 0.5348], ["N", 0.5, 0.0, 0.5348], ["N", 0.6667, 0.3333, 0.5348], ["N", 0.8333, 0.6667, 0.5348], ["N", 0.8333, 0.1667, 0.5348], ["Ga", 0.0, 0.5, 0.4926], ["Ga", 0.1667, 0.8333, 0.4926], ["Ga", 0.0, 0.0, 0.4926], ["Ga", 0.1667, 0.3333, 0.4926], ["Ga", 0.3333, 0.6667, 0.4926], ["Ga", 0.3333, 0.1667, 0.4926], ["Ga", 0.5, 0.5, 0.4926], ["Ga", 0.6667, 0.8333, 0.4926], ["Ga", 0.5, 0.0, 0.4926], ["Ga", 0.6667, 0.3333, 0.4926], ["Ga", 0.8333, 0.6667, 0.4926], ["Ga", 0.8333, 0.1667, 0.4926], ["N", 0.1667, 0.6667, 0.4788], ["N", 0.3333, 1.0, 0.4788], ["N", 0.1667, 0.1667, 0.4788], ["N", 0.3333, 0.5, 0.4788], ["N", 0.5, 0.8333, 0.4788], ["N", 0.5, 0.3333, 0.4788], ["N", 0.6667, 0.6667, 0.4788], ["N", 0.8333, 1.0, 0.4788], ["N", 0.6667, 0.1667, 0.4788], ["N", 0.8333, 0.5, 0.4788], ["N", 0.0, 0.8333, 0.4788], ["N", 1.0, 0.3333, 0.4788], ["Ga", 0.1667, 0.6667, 0.4366], ["Ga", 0.3333, 1.0, 0.4366], ["Ga", 0.1667, 0.1667, 0.4366], ["Ga", 0.3333, 0.5, 0.4366], ["Ga", 0.5, 0.8333, 0.4366], ["Ga", 0.5, 0.3333, 0.4366], ["Ga", 0.6667, 0.6667, 0.4366], ["Ga", 0.8333, 1.0, 0.4366], ["Ga", 0.6667, 0.1667, 0.4366], ["Ga", 0.8333, 0.5, 0.4366], ["Ga", 0.0, 0.8333, 0.4366], ["Ga", 1.0, 0.3333, 0.4366], ["N", 0.0, 0.5, 0.4228], ["N", 0.1667, 0.8333, 0.4228], ["N", 0.0, 0.0, 0.4228], ["N", 0.1667, 0.3333, 0.4228], ["N", 0.3333, 0.6667, 0.4228], ["N", 0.3333, 0.1667, 0.4228], ["N", 0.5, 0.5, 0.4228], ["N", 0.6667, 0.8333, 0.4228], ["N", 0.5, 0.0, 0.4228], ["N", 0.6667, 0.3333, 0.4228], ["N", 0.8333, 0.6667, 0.4228], ["N", 0.8333, 0.1667, 0.4228], ["Ga", 0.0, 0.5, 0.3807], ["Ga", 0.1667, 0.8333, 0.3807], ["Ga", 0.0, 0.0, 0.3807], ["Ga", 0.1667, 0.3333, 0.3807], ["Ga", 0.3333, 0.6667, 0.3807], ["Ga", 0.3333, 0.1667, 0.3807], ["Ga", 0.5, 0.5, 0.3807], ["Ga", 0.6667, 0.8333, 0.3807], ["Ga", 0.5, 0.0, 0.3807], ["Ga", 0.6667, 0.3333, 0.3807], ["Ga", 0.8333, 0.6667, 0.3807], ["Ga", 0.8333, 0.1667, 0.3807], ["N", 0.1667, 0.6667, 0.3669], ["N", 0.3333, 1.0, 0.3669], ["N", 0.1667, 0.1667, 0.3669], ["N", 0.3333, 0.5, 0.3669], ["N", 0.5, 0.8333, 0.3669], ["N", 0.5, 0.3333, 0.3669], ["N", 0.6667, 0.6667, 0.3669], ["N", 0.8333, 1.0, 0.3669], ["N", 0.6667, 0.1667, 0.3669], ["N", 0.8333, 0.5, 0.3669], ["N", 0.0, 0.8333, 0.3669], ["N", 1.0, 0.3333, 0.3669], ["H", 0.3333, 1.0, 0.3449], ["H", 0.1667, 0.1667, 0.3449], ["H", 0.3333, 0.5, 0.3449], ["H", 0.5, 0.8333, 0.3449], ["H", 0.6667, 0.6667, 0.3449], ["H", 0.6667, 0.1667, 0.3449], ["H", 0.8333, 0.5, 0.3449], ["H", 0.0, 0.8333, 0.3449], ["H", 1.0, 0.3333, 0.3449], ["Ga", 0.0027, 0.5021, 0.0001], ["Ga", 0.1675, 0.8347, 0.0011], ["Ga", 0.0021, 0.0009, 0.0011], ["Ga", 0.1663, 0.3355, 0.0004], ["Ga", 0.3358, 0.6679, 0.9997], ["Ga", 0.3315, 0.1679, 0.0011], ["Ga", 0.4979, 0.4975, 0.9996], ["Ga", 0.6663, 0.8315, 0.9997], ["Ga", 0.5004, 0.0026, 0.9998], ["Ga", 0.6667, 0.3354, 0.0014], ["Ga", 0.8359, 0.6682, 0.9997], ["Ga", 0.8329, 0.1693, 0.999], ["N", 0.1701, 0.6688, 0.014], ["N", 0.3348, 0.0025, 0.0138], ["N", 0.1651, 0.1692, 0.0147], ["N", 0.3339, 0.5013, 0.0142], ["N", 0.5006, 0.8359, 0.0132], ["N", 0.5001, 0.3342, 0.0143], ["N", 0.6669, 0.6641, 0.0133], ["N", 0.8322, 0.001, 0.0125], ["N", 0.6668, 0.1677, 0.0143], ["N", 0.8356, 0.5016, 0.0133], ["N", 0.9998, 0.8333, 0.0151], ["N", 0.9987, 0.3332, 0.0137], ["Ga", 0.1675, 0.667, 0.0558], ["Ga", 0.3338, 0.0004, 0.0559], ["Ga", 0.1664, 0.1672, 0.0562], ["Ga", 0.3335, 0.5002, 0.0559], ["Ga", 0.4999, 0.8337, 0.0555], ["Ga", 0.5001, 0.3338, 0.0561], ["Ga", 0.6668, 0.666, 0.0555], ["Ga", 0.8331, 0.0003, 0.0553], ["Ga", 0.6669, 0.1666, 0.0559], ["Ga", 0.8341, 0.5006, 0.0557], ["Ga", 0.9998, 0.8331, 0.0563], ["Ga", 0.9998, 0.333, 0.0557], ["N", 0.0, 0.5, 0.0697], ["N", 0.1667, 0.8333, 0.0697], ["N", 0.0, 0.0, 0.0697], ["N", 0.1667, 0.3333, 0.0697], ["N", 0.3333, 0.6667, 0.0697], ["N", 0.3333, 0.1667, 0.0697], ["N", 0.5, 0.5, 0.0697], ["N", 0.6667, 0.8333, 0.0697], ["N", 0.5, 0.0, 0.0697], ["N", 0.6667, 0.3333, 0.0697], ["N", 0.8333, 0.6667, 0.0697], ["N", 0.8333, 0.1667, 0.0697], ["Ga", 0.0, 0.5, 0.1119], ["Ga", 0.1667, 0.8333, 0.1119], ["Ga", 0.0, 0.0, 0.1119], ["Ga", 0.1667, 0.3333, 0.1119], ["Ga", 0.3333, 0.6667, 0.1119], ["Ga", 0.3333, 0.1667, 0.1119], ["Ga", 0.5, 0.5, 0.1119], ["Ga", 0.6667, 0.8333, 0.1119], ["Ga", 0.5, 0.0, 0.1119], ["Ga", 0.6667, 0.3333, 0.1119], ["Ga", 0.8333, 0.6667, 0.1119], ["Ga", 0.8333, 0.1667, 0.1119], ["N", 0.1667, 0.6667, 0.1257], ["N", 0.3333, 1.0, 0.1257], ["N", 0.1667, 0.1667, 0.1257], ["N", 0.3333, 0.5, 0.1257], ["N", 0.5, 0.8333, 0.1257], ["N", 0.5, 0.3333, 0.1257], ["N", 0.6667, 0.6667, 0.1257], ["N", 0.8333, 1.0, 0.1257], ["N", 0.6667, 0.1667, 0.1257], ["N", 0.8333, 0.5, 0.1257], ["N", 0.0, 0.8333, 0.1257], ["N", 1.0, 0.3333, 0.1257], ["Ga", 0.1667, 0.6667, 0.1679], ["Ga", 0.3333, 1.0, 0.1679], ["Ga", 0.1667, 0.1667, 0.1679], ["Ga", 0.3333, 0.5, 0.1679], ["Ga", 0.5, 0.8333, 0.1679], ["Ga", 0.5, 0.3333, 0.1679], ["Ga", 0.6667, 0.6667, 0.1679], ["Ga", 0.8333, 1.0, 0.1679], ["Ga", 0.6667, 0.1667, 0.1679], ["Ga", 0.8333, 0.5, 0.1679], ["Ga", 0.0, 0.8333, 0.1679], ["Ga", 1.0, 0.3333, 0.1679], ["N", 0.0, 0.5, 0.1817], ["N", 0.1667, 0.8333, 0.1817], ["N", 0.0, 0.0, 0.1817], ["N", 0.1667, 0.3333, 0.1817], ["N", 0.3333, 0.6667, 0.1817], ["N", 0.3333, 0.1667, 0.1817], ["N", 0.5, 0.5, 0.1817], ["N", 0.6667, 0.8333, 0.1817], ["N", 0.5, 0.0, 0.1817], ["N", 0.6667, 0.3333, 0.1817], ["N", 0.8333, 0.6667, 0.1817], ["N", 0.8333, 0.1667, 0.1817], ["Ga", 0.0, 0.5, 0.2238], ["Ga", 0.1667, 0.8333, 0.2238], ["Ga", 0.0, 0.0, 0.2238], ["Ga", 0.1667, 0.3333, 0.2238], ["Ga", 0.3333, 0.6667, 0.2238], ["Ga", 0.3333, 0.1667, 0.2238], ["Ga", 0.5, 0.5, 0.2238], ["Ga", 0.6667, 0.8333, 0.2238], ["Ga", 0.5, 0.0, 0.2238], ["Ga", 0.6667, 0.3333, 0.2238], ["Ga", 0.8333, 0.6667, 0.2238], ["Ga", 0.8333, 0.1667, 0.2238], ["N", 0.1667, 0.6667, 0.2376], ["N", 0.3333, 1.0, 0.2376], ["N", 0.1667, 0.1667, 0.2376], ["N", 0.3333, 0.5, 0.2376], ["N", 0.5, 0.8333, 0.2376], ["N", 0.5, 0.3333, 0.2376], ["N", 0.6667, 0.6667, 0.2376], ["N", 0.8333, 1.0, 0.2376], ["N", 0.6667, 0.1667, 0.2376], ["N", 0.8333, 0.5, 0.2376], ["N", 0.0, 0.8333, 0.2376], ["N", 1.0, 0.3333, 0.2376], ["H", 0.3333, 1.0, 0.2596], ["H", 0.1667, 0.1667, 0.2596], ["H", 0.3333, 0.5, 0.2596], ["H", 0.5, 0.8333, 0.2596], ["H", 0.6667, 0.6667, 0.2596], ["H", 0.6667, 0.1667, 0.2596], ["H", 0.8333, 0.5, 0.2596], ["H", 0.0, 0.8333, 0.2596], ["H", 1.0, 0.3333, 0.2596], ["O", 0.5172, 0.6546, 0.692], ["O", 0.5899, 0.2186, 0.8454], ["Ta", 0.8082, 0.0565, 0.7692], ["Ta", 0.0198, 0.3652, 0.6701], ["O", 0.1965, 0.397, 0.7407], ["Ta", 0.9383, 0.8066, 0.8322], ["O", 0.2296, 0.2221, 0.8034], ["O", 0.8599, 0.5509, 0.7553], ["O", 0.7296, 0.8964, 0.7942], ["O", 0.864, 0.2783, 0.8559], ["O", 0.9773, 0.1149, 0.7477], ["Ta", 0.2884, 0.5694, 0.7622], ["O", 0.5176, 0.0301, 0.9597], ["O", 0.3542, 0.2351, 0.8532], ["O", 0.9825, 0.0086, 0.6454], ["O", 0.376, 0.9064, 0.8736], ["O", 0.974, 0.6604, 0.6977], ["O", 0.3187, 0.1634, 0.6439], ["O", 0.5672, 0.4856, 0.8608], ["Ta", 0.0399, 0.4014, 0.8665], ["O", 0.5415, 0.2358, 0.7054], ["O", 0.0138, 0.9879, 0.962], ["O", 0.9907, 0.0415, 0.8596], ["O", 0.6979, 0.8972, 0.6419], ["O", 0.7298, 0.6983, 0.7463], ["Ta", 0.0224, 0.6718, 0.7374], ["O", 0.5274, 0.767, 0.9017], ["Ta", 0.0688, 0.1593, 0.825], ["Ta", 0.5121, 0.3038, 0.8735], ["Ta", 0.6123, 0.6976, 0.8739], ["O", 0.0457, 0.3858, 0.9061], ["O", 0.7978, 0.744, 0.8597], ["O", 0.1069, 0.8415, 0.9055], ["Ta", 0.5113, 0.3813, 0.7109], ["O", 0.8829, 0.3859, 0.6917], ["O", 0.1752, 0.3816, 0.6431], ["O", 0.0875, 0.8463, 0.752], ["Ta", 0.8377, 0.517, 0.6716], ["Ta", 0.1454, 0.2208, 0.722], ["O", 0.6136, 0.2023, 0.9023], ["O", 0.0, 0.2029, 0.6914], ["O", 0.4326, 0.3018, 0.9095], ["Ta", 0.5158, 0.6563, 0.9354], ["O", 0.1611, 0.6319, 0.75], ["Ta", 0.572, 0.1316, 0.6726], ["Ta", 0.3042, 0.3108, 0.9361], ["O", 0.5765, 0.5845, 0.7989], ["O", 0.5754, 0.9994, 0.822], ["Ta", 0.1749, 0.5205, 0.9363], ["O", 0.8565, 0.6725, 0.8043], ["Ta", 0.6956, 0.5505, 0.7771], ["O", 0.1765, 0.3569, 0.9603], ["O", 0.5121, 0.032, 0.6394], ["O", 0.3617, 0.6715, 0.6432], ["Ta", 0.9533, 0.0593, 0.8994], ["Ta", 0.2216, 0.0149, 0.6684], ["Ta", 0.8374, 0.0162, 0.6665], ["O", 0.6779, 0.9384, 0.7409], ["Ta", 0.5967, 0.1832, 0.8043], ["O", 0.6773, 0.5067, 0.6924], ["Ta", 0.3607, 0.5377, 0.667], ["O", 0.4634, 0.4841, 0.6434], ["O", 0.0923, 0.8094, 0.847], ["O", 0.8152, 0.1846, 0.9592], ["O", 0.0268, 0.9713, 0.8084], ["O", 0.6759, 0.318, 0.65], ["O", 0.1519, 0.3332, 0.8482], ["O", 0.1328, 0.0626, 0.6972], ["O", 0.6373, 0.7903, 0.961], ["O", 0.4714, 0.4838, 0.9596], ["O", 0.654, 0.3727, 0.7953], ["Sm", 0.39, 0.433, 0.8252], ["O", 0.0421, 0.5141, 0.9614], ["O", 0.3167, 0.1949, 0.9628], ["O", 0.1589, 0.8427, 0.9621], ["O", 0.2103, 0.6681, 0.9108], ["O", 0.6908, 0.0737, 0.6848], ["O", 0.1439, 0.8592, 0.6441], ["O", 0.3363, 0.3579, 0.6969], ["O", 0.9359, 0.1644, 0.8032], ["O", 0.8017, 0.085, 0.9021], ["O", 0.185, 0.4997, 0.6884], ["O", 0.5473, 0.4298, 0.7491], ["O", 0.4625, 0.6571, 0.7444], ["O", 0.8655, 0.6847, 0.96], ["Ta", 0.0103, 0.839, 0.9421], ["Ta", 0.6612, 0.1837, 0.9418], ["O", 0.8823, 0.197, 0.6434], ["O", 0.977, 0.4907, 0.6442], ["O", 0.2682, 0.1876, 0.7431], ["O", 0.469, 0.6498, 0.8439], ["O", 0.2638, 0.4822, 0.7965], ["Ta", 0.6415, 0.7662, 0.723], ["Sm", 0.2141, 0.0429, 0.7765], ["Sm", 0.6315, 0.0552, 0.8704], ["O", 0.3706, 0.0077, 0.6853], ["O", 0.3443, 0.653, 0.9593], ["O", 0.7918, 0.8836, 0.6968], ["O", 0.4227, 0.0941, 0.7899], ["O", 0.413, 0.7519, 0.7914], ["Ta", 0.1949, 0.7771, 0.8804], ["O", 0.6278, 0.6163, 0.9102], ["O", 0.722, 0.1635, 0.7766], ["O", 0.3298, 0.4914, 0.9173], ["Ta", 0.5595, 0.8209, 0.8162], ["O", 0.1019, 0.5886, 0.8593], ["O", 0.831, 0.6292, 0.6429], ["O", 0.1332, 0.1836, 0.9145], ["O", 0.6697, 0.8806, 0.8555], ["O", 0.895, 0.8854, 0.9127], ["O", 0.6622, 0.3279, 0.9612]]}, "structure_after_r2scan": {"lattice_angstrom": [[9.567, 5.524, 0.0], [-9.567, 5.524, 0.0], [0.0, 0.0, 46.414]], "sites_fractional": [["Ga", 0.9981, 0.5, 0.6044], ["Ga", 0.1636, 0.8335, 0.6049], ["Ga", 0.998, 0.9999, 0.6053], ["Ga", 0.1687, 0.3377, 0.6043], ["Ga", 0.3353, 0.6671, 0.6042], ["Ga", 0.333, 0.1669, 0.6041], ["Ga", 0.4974, 0.4986, 0.6046], ["Ga", 0.6681, 0.8377, 0.6036], ["Ga", 0.5002, 0.9998, 0.6013], ["Ga", 0.6673, 0.3288, 0.6075], ["Ga", 0.8315, 0.6624, 0.6054], ["Ga", 0.8395, 0.1704, 0.604], ["N", 0.1666, 0.668, 0.5918], ["N", 0.3306, 0.9992, 0.5902], ["N", 0.166, 0.1677, 0.5915], ["N", 0.3343, 0.5013, 0.5895], ["N", 0.5003, 0.833, 0.5899], ["N", 0.5032, 0.3324, 0.5921], ["N", 0.6664, 0.6674, 0.592], ["N", 0.8359, 0.0031, 0.5898], ["N", 0.6714, 0.1693, 0.5908], ["N", 0.8294, 0.4954, 0.591], ["N", 0.9957, 0.8316, 0.5913], ["N", 0.0026, 0.3372, 0.59], ["Ga", 0.1666, 0.6668, 0.5491], ["Ga", 0.3322, 0.9997, 0.5484], ["Ga", 0.1661, 0.1669, 0.549], ["Ga", 0.3333, 0.5, 0.5483], ["Ga", 0.5, 0.8327, 0.5481], ["Ga", 0.5013, 0.3333, 0.5493], ["Ga", 0.6668, 0.6667, 0.5492], ["Ga", 0.8342, 0.0008, 0.5484], ["Ga", 0.6685, 0.1685, 0.5487], ["Ga", 0.8323, 0.4988, 0.549], ["Ga", 0.9989, 0.8331, 0.5491], ["Ga", 0.0006, 0.334, 0.5485], ["N", 0.0, 0.5, 0.5348], ["N", 0.1667, 0.8333, 0.5348], ["N", 0.0, 0.0, 0.5348], ["N", 0.1667, 0.3333, 0.5348], ["N", 0.3333, 0.6667, 0.5348], ["N", 0.3333, 0.1667, 0.5348], ["N", 0.5, 0.5, 0.5348], ["N", 0.6667, 0.8333, 0.5348], ["N", 0.5, 0.0, 0.5348], ["N", 0.6667, 0.3333, 0.5348], ["N", 0.8333, 0.6667, 0.5348], ["N", 0.8333, 0.1667, 0.5348], ["Ga", 0.0, 0.5, 0.4926], ["Ga", 0.1667, 0.8333, 0.4926], ["Ga", 0.0, 0.0, 0.4926], ["Ga", 0.1667, 0.3333, 0.4926], ["Ga", 0.3333, 0.6667, 0.4926], ["Ga", 0.3333, 0.1667, 0.4926], ["Ga", 0.5, 0.5, 0.4926], ["Ga", 0.6667, 0.8333, 0.4926], ["Ga", 0.5, 0.0, 0.4926], ["Ga", 0.6667, 0.3333, 0.4926], ["Ga", 0.8333, 0.6667, 0.4926], ["Ga", 0.8333, 0.1667, 0.4926], ["N", 0.1667, 0.6667, 0.4788], ["N", 0.3333, 1.0, 0.4788], ["N", 0.1667, 0.1667, 0.4788], ["N", 0.3333, 0.5, 0.4788], ["N", 0.5, 0.8333, 0.4788], ["N", 0.5, 0.3333, 0.4788], ["N", 0.6667, 0.6667, 0.4788], ["N", 0.8333, 1.0, 0.4788], ["N", 0.6667, 0.1667, 0.4788], ["N", 0.8333, 0.5, 0.4788], ["N", 0.0, 0.8333, 0.4788], ["N", 1.0, 0.3333, 0.4788], ["Ga", 0.1667, 0.6667, 0.4366], ["Ga", 0.3333, 1.0, 0.4366], ["Ga", 0.1667, 0.1667, 0.4366], ["Ga", 0.3333, 0.5, 0.4366], ["Ga", 0.5, 0.8333, 0.4366], ["Ga", 0.5, 0.3333, 0.4366], ["Ga", 0.6667, 0.6667, 0.4366], ["Ga", 0.8333, 1.0, 0.4366], ["Ga", 0.6667, 0.1667, 0.4366], ["Ga", 0.8333, 0.5, 0.4366], ["Ga", 0.0, 0.8333, 0.4366], ["Ga", 1.0, 0.3333, 0.4366], ["N", 0.0, 0.5, 0.4228], ["N", 0.1667, 0.8333, 0.4228], ["N", 0.0, 0.0, 0.4228], ["N", 0.1667, 0.3333, 0.4228], ["N", 0.3333, 0.6667, 0.4228], ["N", 0.3333, 0.1667, 0.4228], ["N", 0.5, 0.5, 0.4228], ["N", 0.6667, 0.8333, 0.4228], ["N", 0.5, 0.0, 0.4228], ["N", 0.6667, 0.3333, 0.4228], ["N", 0.8333, 0.6667, 0.4228], ["N", 0.8333, 0.1667, 0.4228], ["Ga", 0.0, 0.5, 0.3807], ["Ga", 0.1667, 0.8333, 0.3807], ["Ga", 0.0, 0.0, 0.3807], ["Ga", 0.1667, 0.3333, 0.3807], ["Ga", 0.3333, 0.6667, 0.3807], ["Ga", 0.3333, 0.1667, 0.3807], ["Ga", 0.5, 0.5, 0.3807], ["Ga", 0.6667, 0.8333, 0.3807], ["Ga", 0.5, 0.0, 0.3807], ["Ga", 0.6667, 0.3333, 0.3807], ["Ga", 0.8333, 0.6667, 0.3807], ["Ga", 0.8333, 0.1667, 0.3807], ["N", 0.1667, 0.6667, 0.3669], ["N", 0.3333, 1.0, 0.3669], ["N", 0.1667, 0.1667, 0.3669], ["N", 0.3333, 0.5, 0.3669], ["N", 0.5, 0.8333, 0.3669], ["N", 0.5, 0.3333, 0.3669], ["N", 0.6667, 0.6667, 0.3669], ["N", 0.8333, 1.0, 0.3669], ["N", 0.6667, 0.1667, 0.3669], ["N", 0.8333, 0.5, 0.3669], ["N", 0.0, 0.8333, 0.3669], ["N", 1.0, 0.3333, 0.3669], ["H", 0.3333, 1.0, 0.3449], ["H", 0.1667, 0.1667, 0.3449], ["H", 0.3333, 0.5, 0.3449], ["H", 0.5, 0.8333, 0.3449], ["H", 0.6667, 0.6667, 0.3449], ["H", 0.6667, 0.1667, 0.3449], ["H", 0.8333, 0.5, 0.3449], ["H", 0.0, 0.8333, 0.3449], ["H", 1.0, 0.3333, 0.3449], ["Ga", 0.0029, 0.5008, 0.0003], ["Ga", 0.1669, 0.8334, 0.0009], ["Ga", 0.0021, 0.9991, 0.0006], ["Ga", 0.1661, 0.3333, 0.9998], ["Ga", 0.3354, 0.666, 0.9992], ["Ga", 0.3314, 0.1672, 0.0012], ["Ga", 0.4977, 0.4969, 0.9992], ["Ga", 0.6654, 0.8301, 0.9994], ["Ga", 0.4984, 0.0011, 0.0003], ["Ga", 0.6665, 0.3359, 0.0019], ["Ga", 0.8357, 0.6672, 0.9995], ["Ga", 0.8316, 0.1672, 0.9985], ["N", 0.1704, 0.6677, 0.0137], ["N", 0.3332, 0.0014, 0.0139], ["N", 0.1646, 0.1677, 0.0144], ["N", 0.3334, 0.4996, 0.0139], ["N", 0.5001, 0.8344, 0.013], ["N", 0.4996, 0.334, 0.0144], ["N", 0.6665, 0.6633, 0.013], ["N", 0.832, 0.9996, 0.0121], ["N", 0.6666, 0.1671, 0.0142], ["N", 0.8364, 0.5013, 0.0135], ["N", 0.9995, 0.8321, 0.015], ["N", 0.9982, 0.3308, 0.0133], ["Ga", 0.1677, 0.667, 0.0558], ["Ga", 0.3334, 0.0002, 0.056], ["Ga", 0.1661, 0.1671, 0.0561], ["Ga", 0.3334, 0.4999, 0.0557], ["Ga", 0.4997, 0.8333, 0.0555], ["Ga", 0.4998, 0.3339, 0.0562], ["Ga", 0.6667, 0.6658, 0.0554], ["Ga", 0.8331, 0.0002, 0.0551], ["Ga", 0.667, 0.1665, 0.056], ["Ga", 0.8343, 0.5009, 0.0558], ["Ga", 0.9998, 0.833, 0.0562], ["Ga", 0.9997, 0.3326, 0.0555], ["N", 0.0, 0.5, 0.0697], ["N", 0.1667, 0.8333, 0.0697], ["N", 0.0, 0.0, 0.0697], ["N", 0.1667, 0.3333, 0.0697], ["N", 0.3333, 0.6667, 0.0697], ["N", 0.3333, 0.1667, 0.0697], ["N", 0.5, 0.5, 0.0697], ["N", 0.6667, 0.8333, 0.0697], ["N", 0.5, 0.0, 0.0697], ["N", 0.6667, 0.3333, 0.0697], ["N", 0.8333, 0.6667, 0.0697], ["N", 0.8333, 0.1667, 0.0697], ["Ga", 0.0, 0.5, 0.1119], ["Ga", 0.1667, 0.8333, 0.1119], ["Ga", 0.0, 0.0, 0.1119], ["Ga", 0.1667, 0.3333, 0.1119], ["Ga", 0.3333, 0.6667, 0.1119], ["Ga", 0.3333, 0.1667, 0.1119], ["Ga", 0.5, 0.5, 0.1119], ["Ga", 0.6667, 0.8333, 0.1119], ["Ga", 0.5, 0.0, 0.1119], ["Ga", 0.6667, 0.3333, 0.1119], ["Ga", 0.8333, 0.6667, 0.1119], ["Ga", 0.8333, 0.1667, 0.1119], ["N", 0.1667, 0.6667, 0.1257], ["N", 0.3333, 1.0, 0.1257], ["N", 0.1667, 0.1667, 0.1257], ["N", 0.3333, 0.5, 0.1257], ["N", 0.5, 0.8333, 0.1257], ["N", 0.5, 0.3333, 0.1257], ["N", 0.6667, 0.6667, 0.1257], ["N", 0.8333, 1.0, 0.1257], ["N", 0.6667, 0.1667, 0.1257], ["N", 0.8333, 0.5, 0.1257], ["N", 0.0, 0.8333, 0.1257], ["N", 1.0, 0.3333, 0.1257], ["Ga", 0.1667, 0.6667, 0.1679], ["Ga", 0.3333, 1.0, 0.1679], ["Ga", 0.1667, 0.1667, 0.1679], ["Ga", 0.3333, 0.5, 0.1679], ["Ga", 0.5, 0.8333, 0.1679], ["Ga", 0.5, 0.3333, 0.1679], ["Ga", 0.6667, 0.6667, 0.1679], ["Ga", 0.8333, 1.0, 0.1679], ["Ga", 0.6667, 0.1667, 0.1679], ["Ga", 0.8333, 0.5, 0.1679], ["Ga", 0.0, 0.8333, 0.1679], ["Ga", 1.0, 0.3333, 0.1679], ["N", 0.0, 0.5, 0.1817], ["N", 0.1667, 0.8333, 0.1817], ["N", 0.0, 0.0, 0.1817], ["N", 0.1667, 0.3333, 0.1817], ["N", 0.3333, 0.6667, 0.1817], ["N", 0.3333, 0.1667, 0.1817], ["N", 0.5, 0.5, 0.1817], ["N", 0.6667, 0.8333, 0.1817], ["N", 0.5, 0.0, 0.1817], ["N", 0.6667, 0.3333, 0.1817], ["N", 0.8333, 0.6667, 0.1817], ["N", 0.8333, 0.1667, 0.1817], ["Ga", 0.0, 0.5, 0.2238], ["Ga", 0.1667, 0.8333, 0.2238], ["Ga", 0.0, 0.0, 0.2238], ["Ga", 0.1667, 0.3333, 0.2238], ["Ga", 0.3333, 0.6667, 0.2238], ["Ga", 0.3333, 0.1667, 0.2238], ["Ga", 0.5, 0.5, 0.2238], ["Ga", 0.6667, 0.8333, 0.2238], ["Ga", 0.5, 0.0, 0.2238], ["Ga", 0.6667, 0.3333, 0.2238], ["Ga", 0.8333, 0.6667, 0.2238], ["Ga", 0.8333, 0.1667, 0.2238], ["N", 0.1667, 0.6667, 0.2376], ["N", 0.3333, 1.0, 0.2376], ["N", 0.1667, 0.1667, 0.2376], ["N", 0.3333, 0.5, 0.2376], ["N", 0.5, 0.8333, 0.2376], ["N", 0.5, 0.3333, 0.2376], ["N", 0.6667, 0.6667, 0.2376], ["N", 0.8333, 1.0, 0.2376], ["N", 0.6667, 0.1667, 0.2376], ["N", 0.8333, 0.5, 0.2376], ["N", 0.0, 0.8333, 0.2376], ["N", 1.0, 0.3333, 0.2376], ["H", 0.3333, 1.0, 0.2596], ["H", 0.1667, 0.1667, 0.2596], ["H", 0.3333, 0.5, 0.2596], ["H", 0.5, 0.8333, 0.2596], ["H", 0.6667, 0.6667, 0.2596], ["H", 0.6667, 0.1667, 0.2596], ["H", 0.8333, 0.5, 0.2596], ["H", 0.0, 0.8333, 0.2596], ["H", 1.0, 0.3333, 0.2596], ["O", 0.5164, 0.6588, 0.6913], ["O", 0.5982, 0.1936, 0.8465], ["Ta", 0.8244, 0.0469, 0.7687], ["Ta", 0.0181, 0.3621, 0.6694], ["O", 0.2035, 0.3825, 0.7417], ["Ta", 0.9573, 0.8026, 0.8331], ["O", 0.2532, 0.2121, 0.8001], ["O", 0.8684, 0.5403, 0.7571], ["O", 0.7553, 0.8897, 0.7933], ["O", 0.8941, 0.3318, 0.8481], ["O", 0.9944, 0.1016, 0.7468], ["Ta", 0.2973, 0.5566, 0.7632], ["O", 0.5081, 0.0285, 0.9604], ["O", 0.366, 0.2167, 0.8535], ["O", 0.9837, 0.0012, 0.6454], ["O", 0.3794, 0.9026, 0.8759], ["O", 0.9651, 0.6381, 0.6979], ["O", 0.3184, 0.1521, 0.6441], ["O", 0.5875, 0.4675, 0.8618], ["Ta", 0.0581, 0.3978, 0.8645], ["O", 0.5425, 0.2181, 0.707], ["O", 0.0166, 0.9832, 0.9617], ["O", 0.0142, 0.002, 0.8554], ["O", 0.6976, 0.8859, 0.6421], ["O", 0.7376, 0.6854, 0.7457], ["Ta", 0.0274, 0.6518, 0.7365], ["O", 0.5518, 0.776, 0.9001], ["Ta", 0.093, 0.1404, 0.8222], ["Ta", 0.5231, 0.2839, 0.8744], ["Ta", 0.633, 0.6814, 0.8739], ["O", 0.0444, 0.3905, 0.9052], ["O", 0.8159, 0.7206, 0.8616], ["O", 0.098, 0.8269, 0.9044], ["Ta", 0.4908, 0.3479, 0.7156], ["O", 0.8715, 0.3682, 0.6911], ["O", 0.1723, 0.3756, 0.6431], ["O", 0.0984, 0.8302, 0.748], ["Ta", 0.8168, 0.4981, 0.6728], ["Ta", 0.1494, 0.2151, 0.7196], ["O", 0.6189, 0.1882, 0.9027], ["O", 0.006, 0.1992, 0.6916], ["O", 0.4445, 0.296, 0.9099], ["Ta", 0.5131, 0.6598, 0.9346], ["O", 0.1672, 0.6141, 0.7503], ["Ta", 0.5731, 0.1208, 0.6733], ["Ta", 0.3182, 0.3134, 0.9354], ["O", 0.6027, 0.6053, 0.7993], ["O", 0.5934, 0.9783, 0.8215], ["Ta", 0.1676, 0.5064, 0.936], ["O", 0.8679, 0.6699, 0.8047], ["Ta", 0.7119, 0.5468, 0.7778], ["O", 0.1776, 0.35, 0.9594], ["O", 0.5147, 0.0229, 0.6398], ["O", 0.3564, 0.6652, 0.6434], ["Ta", 0.9847, 0.0539, 0.8938], ["Ta", 0.2208, 0.0026, 0.6681], ["Ta", 0.8361, 0.0056, 0.6663], ["O", 0.6862, 0.9249, 0.7416], ["Ta", 0.6186, 0.1756, 0.8055], ["O", 0.6595, 0.4809, 0.6947], ["Ta", 0.3616, 0.5344, 0.6673], ["O", 0.4617, 0.4812, 0.6432], ["O", 0.1013, 0.7843, 0.8462], ["O", 0.8052, 0.1745, 0.9585], ["O", 0.0558, 0.9568, 0.8053], ["O", 0.6703, 0.3075, 0.6501], ["O", 0.1486, 0.2958, 0.8494], ["O", 0.1346, 0.0519, 0.6976], ["O", 0.6349, 0.7902, 0.9606], ["O", 0.4746, 0.4838, 0.959], ["O", 0.6595, 0.367, 0.798], ["Sm", 0.4163, 0.4188, 0.8236], ["O", 0.039, 0.5048, 0.9616], ["O", 0.3209, 0.1948, 0.9628], ["O", 0.1574, 0.8364, 0.9617], ["O", 0.2156, 0.6691, 0.9139], ["O", 0.6908, 0.0603, 0.6852], ["O", 0.1428, 0.8473, 0.6441], ["O", 0.3377, 0.3557, 0.6957], ["O", 0.9582, 0.1495, 0.802], ["O", 0.8576, 0.1094, 0.8892], ["O", 0.1816, 0.4926, 0.6888], ["O", 0.5557, 0.4198, 0.7521], ["O", 0.4689, 0.6351, 0.7443], ["O", 0.8633, 0.6807, 0.9598], ["Ta", 0.0093, 0.8328, 0.9417], ["Ta", 0.6532, 0.1826, 0.9432], ["O", 0.881, 0.1872, 0.6436], ["O", 0.9726, 0.4812, 0.6442], ["O", 0.305, 0.1977, 0.7376], ["O", 0.4848, 0.633, 0.8451], ["O", 0.2732, 0.4674, 0.7974], ["Ta", 0.6471, 0.754, 0.7228], ["Sm", 0.2406, 0.034, 0.7712], ["Sm", 0.6228, 0.0116, 0.8716], ["O", 0.3689, 0.9947, 0.6851], ["O", 0.3457, 0.6468, 0.9591], ["O", 0.7959, 0.8734, 0.6965], ["O", 0.4484, 0.0864, 0.7894], ["O", 0.4284, 0.7358, 0.7912], ["Ta", 0.2012, 0.766, 0.8816], ["O", 0.6237, 0.6043, 0.9114], ["O", 0.7449, 0.1593, 0.7778], ["O", 0.3317, 0.4896, 0.9166], ["Ta", 0.5801, 0.7957, 0.8147], ["O", 0.1565, 0.5908, 0.8599], ["O", 0.8169, 0.614, 0.6439], ["O", 0.1536, 0.1829, 0.912], ["O", 0.694, 0.8599, 0.8531], ["O", 0.8969, 0.8882, 0.9125], ["O", 0.6606, 0.3313, 0.9618]]}, "definitions": "The barrier for holes is the channel's valence edge less the insulator's, and that for electrons is the insulator's conduction edge less the channel's. By our own rule, the glass's valence edge passes over one filled level for every 20 anions, which in oxides usually puts it 0.2 to 0.7 eV under the highest, and with nitrogen can put it further. Its conduction edge passes over up to as many empty levels that are spread over fewer than ten atoms.", "run_times": ["r²SCAN and HSE06 on the channel's crystal in our DFT code (4 atoms): 11 s on 16 vCPUs (Intel Xeon).", "melt, quench and vibrations of the glass with PET-MAD, 6 runs (102 atoms): 1,715 to 2,418 s each on 4 vCPUs (AMD EPYC).", "r²SCAN relaxation of the glass in our DFT code, 6 runs (102 atoms): 250 to 516 s each on 16 vCPUs (AMD EPYC, Intel Xeon).", "levels of the glass in our DFT code, once with HSE06 and twice with dielectric-dependent PBE0, 6 runs (102 atoms): 305 to 469 s each on 16 vCPUs (AMD EPYC, Intel Xeon).", "melt and quench of the insulator on the channel with PET-MAD, 10 runs (279 atoms): 1,454 to 2,737 s each on 16 vCPUs (AMD EPYC).", "r²SCAN relaxation of the stack in our DFT code, 10 runs (369 atoms): 457 to 1,137 s each on 16 vCPUs (Intel Xeon)."]}